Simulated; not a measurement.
{"formula": "K3PmSm2O6", "space_group": "C2/m", "property": "orbital make-up of the electronic states", "method": {"name": "r²SCAN, with Löwdin's projections of the states", "program": "our DFT code", "known_error": "In our tests on 61 crystals, our DFT code and VASP agreed within 0.05 eV on a centre and 1 point on a share nine times in ten, but another choice of orbitals often changes a share by 10 to 60% of itself, and typically moves a centre by 0.1 eV, or by 0.3 for an early metal's d and 0.7 for a metal's p."}, "notes": ["Our DFT code projects the states on free atoms' orbitals, made orthogonal by Löwdin's method, and our own script averages over energy, so counts and shares are approximate.", "A shell's centre is the mean energy of the middle 80% of its filled states, over all its element's atoms, and its marks are the means around their 10% and 90% points. Its count includes its share of the bonds, so a formally empty shell has one too.", "What a shell has below the lowest energy that is counted, as in the 2s bands of N, O and F, is left out, so its count can be short.", "Energies are from the valence-band top, and states are counted down to −12 eV, or −17 for K 3p. A shell may have gaps between its marks, so its centre is a mean and needn't be a level. Weight in a distant band can pull a mark far out, and the centre too.", "The shares of the highest filled and the lowest empty state are means over any states that are degenerate with them. Those within 0.3 eV can differ, since a flatter band nearby can outweigh that state.", "The rest of the states lies in shells that aren't named, such as most elements' outer s, or in no orbital, as between the atoms. Most metals' empty p shells aren't projected on, so their neighbours' counts and shares take in part of that weight.", "The d shells of Pm and Sm are wide enough to take in part of the neighbours' states, so their weight in the filled states can be too high.", "The remaining notes are on the crystal's structure and ground state.", "Pm and Sm are calculated as trivalent, with their 4f electrons held in the core, so those moments and levels are left out. Their PAW files are pslibrary's, regenerated with an added f projector that was set by agreement with VASP.", "Sm's empty 4f level may really lie below the conduction band, and narrow the gap.", "The gap in r²SCAN is usually too narrow, unless a real 4f level lies inside it."], "values": {"filled_shells": {"K 3p": {"electrons_per_atom": 6.0, "centre_eV": -12.18, "lower_mark_eV": -12.5, "upper_mark_eV": -12.0}, "Pm 5d": {"electrons_per_atom": 1.3, "centre_eV": -1.49, "lower_mark_eV": -2.1, "upper_mark_eV": -0.7}, "Sm 5d": {"electrons_per_atom": 1.3, "centre_eV": -1.48, "lower_mark_eV": -2.1, "upper_mark_eV": -0.6}, "O 2p": {"electrons_per_atom": 5.0, "centre_eV": -0.94, "lower_mark_eV": -1.9, "upper_mark_eV": -0.2}}, "shares_within_0.3_eV_of_the_valence_band_top_percent": {"O 2p": 95, "Sm 5d": 1, "the rest": 4}, "shares_within_0.3_eV_of_the_conduction_band_bottom_percent": {"Sm 5d": 43, "Pm 5d": 24, "O 2p": 8, "the rest": 25}, "shares_of_the_highest_filled_state_percent": {"O 2p": 97, "the rest": 3}, "shares_of_the_lowest_empty_state_percent": {"Sm 5d": 43, "Pm 5d": 24, "O 2p": 7, "the rest": 26}}, "structure": {"cell": {"a": 6.182, "b": 10.707, "c": 6.56, "beta": 108.31}, "sites": [["K", "2a", 0, 0, 0], ["K", "4g", 0, 0.333, 0], ["Pm", "2d", 0, 0.5, 0.5], ["Sm", "4h", 0, 0.1667, 0.5], ["O", "4i", 0.2283, 0, 0.6911], ["O", "8j", 0.2313, 0.3323, 0.6909]], "relaxed_in": "r²SCAN", "starting_structure": "a calculated one from the Alexandria database"}, "ground_state": {"method": "r²SCAN", "program": "our DFT code", "energy_above_hull_meV_per_atom": 0, "magnetic_order_without_4f_moments": "none"}, "notes_on_the_results": {"notes": ["The highest energy at which K 3p holds most of the states is −11.95 eV, and the next band begins 9.45 eV above that."]}, "run_times": {"this_property": ["Our DFT code, r²SCAN single point with density of states (12 atoms, 100 k-points, 1,089-point k-mesh for the density of states): 47 s on 16 vCPUs (Intel Xeon)."]}}